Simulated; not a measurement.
{"series": "Core levels after adsorption of Ta(NMe2)5 on Ru(0001)", "what_changes": "how the surface is ended", "about": "These values are gathered from the members' own records, and the series may have further members that aren't given here. A pair of members is compared in the methods that have both. The methods disagree on it if two put it in opposite orders, each by more than any stated margin, and it's otherwise too close to tell if one is within that margin. Signs are counted likewise. A percentage is null where the mean size is within the margin. Agreement between methods doesn't show that they're right.", "quantities": [{"quantity": "Ta 4f7/2 binding energy from the Fermi level, in eV", "methods_and_checks": ["Plane-wave PAW DFT in VASP 6.6.1, as the difference of total energies with and without a core hole, corrected on a surface for the hole's periodic images. Each functional takes the same structure, which r²SCAN+rVV10 in our DFT code relaxed, mostly from a learned potential's proposal. Each element's binding energies are tied to one measured line, so the functionals' agreement on their size shows little, and it's their changes between members that test them. The runs have a frozen core, and on our test molecules r²SCAN's 2p shifts of Al, Si, P and S were on average 6 to 7% larger than all-electron PySCF's, by up to 0.6 eV, and some metals' were off by as large a share or more. A small shift whose initial- and final-state parts nearly cancel can be off by a larger one. A member with unlike atoms of an element gives the sort that its note names. Unless the quantity names an element, that atom can be of another element from one member to the next, as the one that binds comes first. Outside metals each face has its own zero, its vacuum level, so a change of binding energy between faces includes that of their potentials, and spectra wouldn't show it as it stands. Members can differ in their site and coverage, and their own records have the known errors."], "members": [{"member": "bare Ru(0001)", "note": "4f7/2 of Ta in Ta(NMe2)5, bonded to 5 N, and to 2 Ru of the surface; its sort is unchecked against measurements", "r²SCAN": 24.29, "RPBE": 24.04, "PBEsol": 23.94}, {"member": "Ru(0001), with a quarter layer of O in hcp hollows (2×2)", "note": "4f7/2 of Ta in Ta(NMe2)5, bonded to 5 N; its sort is unchecked against measurements", "r²SCAN": 24.53, "RPBE": 24.25, "PBEsol": 24.03}], "agreement": {"margin": 0.1, "all methods": {"on_each_member's_sign": {"agree": 2, "disagree": 0}, "on_each_pair's_order": {"agree": 0, "disagree": 0, "too_close_to_tell": 1}}, "RPBE against r²SCAN": {"on_each_member's_sign": {"agree": 2, "disagree": 0}, "on_each_pair's_order": {"agree": 1, "disagree": 0}, "mean_difference": -0.265, "mean_absolute_difference_as_percent_of_the_mean_size": 1.1, "mean_absolute_difference_in_changes_between_members_as_percent_of_their_mean_size": 12.5}, "PBEsol against r²SCAN": {"on_each_member's_sign": {"agree": 2, "disagree": 0}, "on_each_pair's_order": {"agree": 0, "disagree": 0, "too_close_to_tell": 1}, "mean_difference": -0.425, "mean_absolute_difference_as_percent_of_the_mean_size": 1.7, "mean_absolute_difference_in_changes_between_members_as_percent_of_their_mean_size": 62.5}}}, {"quantity": "shift from free Ta(NMe2)5's Ta bonded to 5 N, in eV", "methods_and_checks": ["Plane-wave PAW DFT in VASP 6.6.1, as the difference of total energies with and without a core hole, corrected on a surface for the hole's periodic images. Each functional takes the same structure, which r²SCAN+rVV10 in our DFT code relaxed, mostly from a learned potential's proposal. Each element's binding energies are tied to one measured line, so the functionals' agreement on their size shows little, and it's their changes between members that test them. The runs have a frozen core, and on our test molecules r²SCAN's 2p shifts of Al, Si, P and S were on average 6 to 7% larger than all-electron PySCF's, by up to 0.6 eV, and some metals' were off by as large a share or more. A small shift whose initial- and final-state parts nearly cancel can be off by a larger one. A member with unlike atoms of an element gives the sort that its note names. Unless the quantity names an element, that atom can be of another element from one member to the next, as the one that binds comes first. Outside metals each face has its own zero, its vacuum level, so a change of binding energy between faces includes that of their potentials, and spectra wouldn't show it as it stands. Members can differ in their site and coverage, and their own records have the known errors."], "members": [{"member": "bare Ru(0001)", "note": "4f7/2 of Ta in Ta(NMe2)5, bonded to 5 N, and to 2 Ru of the surface; counted from free Ta(NMe2)5's Ta bonded to 5 N; its sort is unchecked against measurements", "r²SCAN": -0.04, "RPBE": -0.1, "PBEsol": 0.21}, {"member": "Ru(0001), with a quarter layer of O in hcp hollows (2×2)", "note": "4f7/2 of Ta in Ta(NMe2)5, bonded to 5 N; counted from free Ta(NMe2)5's Ta bonded to 5 N; its sort is unchecked against measurements", "r²SCAN": 0.37, "RPBE": 0.26, "PBEsol": 0.44}], "agreement": {"margin": 0.1, "all methods": {"on_each_member's_sign": {"agree": 1, "disagree": 0, "too_close_to_tell": 1}, "on_each_pair's_order": {"agree": 1, "disagree": 0}}, "RPBE against r²SCAN": {"on_each_member's_sign": {"agree": 1, "disagree": 0, "too_close_to_tell": 1}, "on_each_pair's_order": {"agree": 1, "disagree": 0}, "mean_difference": -0.085, "mean_absolute_difference_as_percent_of_the_mean_size": 41.5, "mean_absolute_difference_in_changes_between_members_as_percent_of_their_mean_size": 12.2}, "PBEsol against r²SCAN": {"on_each_member's_sign": {"agree": 1, "disagree": 0, "too_close_to_tell": 1}, "on_each_pair's_order": {"agree": 1, "disagree": 0}, "mean_difference": 0.16, "mean_absolute_difference_as_percent_of_the_mean_size": 78.0, "mean_absolute_difference_in_changes_between_members_as_percent_of_their_mean_size": 43.9}}}, {"quantity": "N 1s binding energy from the Fermi level, in eV", "methods_and_checks": ["Plane-wave PAW DFT in VASP 6.6.1, as the difference of total energies with and without a core hole, corrected on a surface for the hole's periodic images. Each functional takes the same structure, which r²SCAN+rVV10 in our DFT code relaxed, mostly from a learned potential's proposal. Each element's binding energies are tied to one measured line, so the functionals' agreement on their size shows little, and it's their changes between members that test them. The runs have a frozen core, and on our test molecules r²SCAN's 2p shifts of Al, Si, P and S were on average 6 to 7% larger than all-electron PySCF's, by up to 0.6 eV, and some metals' were off by as large a share or more. A small shift whose initial- and final-state parts nearly cancel can be off by a larger one. A member with unlike atoms of an element gives the sort that its note names. Unless the quantity names an element, that atom can be of another element from one member to the next, as the one that binds comes first. Outside metals each face has its own zero, its vacuum level, so a change of binding energy between faces includes that of their potentials, and spectra wouldn't show it as it stands. Members can differ in their site and coverage, and their own records have the known errors."], "members": [{"member": "bare Ru(0001)", "note": "1s of N in Ta(NMe2)5, bonded to 2 C and Ta, and to Ru of the surface; its sort is unchecked against measurements", "r²SCAN": 398.35, "RPBE": 398.37, "PBEsol": 398.53}, {"member": "Ru(0001), with a quarter layer of O in hcp hollows (2×2)", "note": "1s of N in Ta(NMe2)5, bonded to 2 C and Ta; its own record has a doubt; its sort is unchecked against measurements. With a hole in every cell the work function is under 2 eV, so the species probably draws too many electrons.", "r²SCAN": 397.83, "RPBE": 397.88, "PBEsol": 397.97}], "agreement": {"margin": 0.1, "all methods": {"on_each_member's_sign": {"agree": 2, "disagree": 0}, "on_each_pair's_order": {"agree": 1, "disagree": 0}}, "RPBE against r²SCAN": {"on_each_member's_sign": {"agree": 2, "disagree": 0}, "on_each_pair's_order": {"agree": 1, "disagree": 0}, "mean_difference": 0.035, "mean_absolute_difference_as_percent_of_the_mean_size": 0.0, "mean_absolute_difference_in_changes_between_members_as_percent_of_their_mean_size": 5.8}, "PBEsol against r²SCAN": {"on_each_member's_sign": {"agree": 2, "disagree": 0}, "on_each_pair's_order": {"agree": 1, "disagree": 0}, "mean_difference": 0.16, "mean_absolute_difference_as_percent_of_the_mean_size": 0.0, "mean_absolute_difference_in_changes_between_members_as_percent_of_their_mean_size": 7.7}}}, {"quantity": "shift from free Ta(NMe2)5's N bonded to 2 C and Ta, in eV", "methods_and_checks": ["Plane-wave PAW DFT in VASP 6.6.1, as the difference of total energies with and without a core hole, corrected on a surface for the hole's periodic images. Each functional takes the same structure, which r²SCAN+rVV10 in our DFT code relaxed, mostly from a learned potential's proposal. Each element's binding energies are tied to one measured line, so the functionals' agreement on their size shows little, and it's their changes between members that test them. The runs have a frozen core, and on our test molecules r²SCAN's 2p shifts of Al, Si, P and S were on average 6 to 7% larger than all-electron PySCF's, by up to 0.6 eV, and some metals' were off by as large a share or more. A small shift whose initial- and final-state parts nearly cancel can be off by a larger one. A member with unlike atoms of an element gives the sort that its note names. Unless the quantity names an element, that atom can be of another element from one member to the next, as the one that binds comes first. Outside metals each face has its own zero, its vacuum level, so a change of binding energy between faces includes that of their potentials, and spectra wouldn't show it as it stands. Members can differ in their site and coverage, and their own records have the known errors."], "members": [{"member": "bare Ru(0001)", "note": "1s of N in Ta(NMe2)5, bonded to 2 C and Ta, and to Ru of the surface; counted from free Ta(NMe2)5's N bonded to 2 C and Ta (the mean of 5 such atoms, at 402.88 eV in r²SCAN, which lie from 402.74 to 403.32); its sort is unchecked against measurements", "RPBE": 0.41, "PBEsol": 0.65}, {"member": "Ru(0001), with a quarter layer of O in hcp hollows (2×2)", "note": "1s of N in Ta(NMe2)5, bonded to 2 C and Ta; counted from free Ta(NMe2)5's N bonded to 2 C and Ta (the mean of 5 such atoms, at 402.88 eV in r²SCAN, which lie from 402.74 to 403.32); its own record has a doubt; its sort is unchecked against measurements. With a hole in every cell the work function is under 2 eV, so the species probably draws too many electrons.", "r²SCAN": 0.16, "RPBE": 0.07, "PBEsol": 0.22}]}, {"quantity": "C 1s binding energy from the Fermi level, in eV", "methods_and_checks": ["Plane-wave PAW DFT in VASP 6.6.1, as the difference of total energies with and without a core hole, corrected on a surface for the hole's periodic images. Each functional takes the same structure, which r²SCAN+rVV10 in our DFT code relaxed, mostly from a learned potential's proposal. Each element's binding energies are tied to one measured line, so the functionals' agreement on their size shows little, and it's their changes between members that test them. The runs have a frozen core, and on our test molecules r²SCAN's 2p shifts of Al, Si, P and S were on average 6 to 7% larger than all-electron PySCF's, by up to 0.6 eV, and some metals' were off by as large a share or more. A small shift whose initial- and final-state parts nearly cancel can be off by a larger one. A member with unlike atoms of an element gives the sort that its note names. Unless the quantity names an element, that atom can be of another element from one member to the next, as the one that binds comes first. Outside metals each face has its own zero, its vacuum level, so a change of binding energy between faces includes that of their potentials, and spectra wouldn't show it as it stands. Members can differ in their site and coverage, and their own records have the known errors."], "members": [{"member": "bare Ru(0001)", "note": "1s of C in Ta(NMe2)5, bonded to 3 H and N, and to Ru of the surface; its sort is unchecked against measurements", "r²SCAN": 285.15, "RPBE": 285.11, "PBEsol": 285.1}, {"member": "Ru(0001), with a quarter layer of O in hcp hollows (2×2)", "note": "1s of C in Ta(NMe2)5, bonded to 3 H and N; its own record has a doubt; its sort is unchecked against measurements. With a hole in every cell the work function is under 2 eV, so the species probably draws too many electrons.", "r²SCAN": 285.61, "RPBE": 285.67, "PBEsol": 285.56}], "agreement": {"margin": 0.1, "all methods": {"on_each_member's_sign": {"agree": 2, "disagree": 0}, "on_each_pair's_order": {"agree": 1, "disagree": 0}}, "RPBE against r²SCAN": {"on_each_member's_sign": {"agree": 2, "disagree": 0}, "on_each_pair's_order": {"agree": 1, "disagree": 0}, "mean_difference": 0.01, "mean_absolute_difference_as_percent_of_the_mean_size": 0.0, "mean_absolute_difference_in_changes_between_members_as_percent_of_their_mean_size": 21.7}, "PBEsol against r²SCAN": {"on_each_member's_sign": {"agree": 2, "disagree": 0}, "on_each_pair's_order": {"agree": 1, "disagree": 0}, "mean_difference": -0.05, "mean_absolute_difference_as_percent_of_the_mean_size": 0.0, "mean_absolute_difference_in_changes_between_members_as_percent_of_their_mean_size": 0.0}}}, {"quantity": "shift from free Ta(NMe2)5's C bonded to 3 H and N, in eV", "methods_and_checks": ["Plane-wave PAW DFT in VASP 6.6.1, as the difference of total energies with and without a core hole, corrected on a surface for the hole's periodic images. Each functional takes the same structure, which r²SCAN+rVV10 in our DFT code relaxed, mostly from a learned potential's proposal. Each element's binding energies are tied to one measured line, so the functionals' agreement on their size shows little, and it's their changes between members that test them. The runs have a frozen core, and on our test molecules r²SCAN's 2p shifts of Al, Si, P and S were on average 6 to 7% larger than all-electron PySCF's, by up to 0.6 eV, and some metals' were off by as large a share or more. A small shift whose initial- and final-state parts nearly cancel can be off by a larger one. A member with unlike atoms of an element gives the sort that its note names. Unless the quantity names an element, that atom can be of another element from one member to the next, as the one that binds comes first. Outside metals each face has its own zero, its vacuum level, so a change of binding energy between faces includes that of their potentials, and spectra wouldn't show it as it stands. Members can differ in their site and coverage, and their own records have the known errors."], "members": [{"member": "bare Ru(0001)", "note": "1s of C in Ta(NMe2)5, bonded to 3 H and N, and to Ru of the surface; counted from free Ta(NMe2)5's C bonded to 3 H and N; its sort is unchecked against measurements", "r²SCAN": -0.47, "RPBE": -0.61, "PBEsol": -0.37}, {"member": "Ru(0001), with a quarter layer of O in hcp hollows (2×2)", "note": "1s of C in Ta(NMe2)5, bonded to 3 H and N; counted from free Ta(NMe2)5's C bonded to 3 H and N; its own record has a doubt; its sort is unchecked against measurements. With a hole in every cell the work function is under 2 eV, so the species probably draws too many electrons.", "r²SCAN": 0.15, "RPBE": 0.1, "PBEsol": 0.22}], "agreement": {"margin": 0.1, "all methods": {"on_each_member's_sign": {"agree": 1, "disagree": 0, "too_close_to_tell": 1}, "on_each_pair's_order": {"agree": 1, "disagree": 0}}, "RPBE against r²SCAN": {"on_each_member's_sign": {"agree": 1, "disagree": 0, "too_close_to_tell": 1}, "on_each_pair's_order": {"agree": 1, "disagree": 0}, "mean_difference": -0.095, "mean_absolute_difference_as_percent_of_the_mean_size": 30.6, "mean_absolute_difference_in_changes_between_members_as_percent_of_their_mean_size": 14.5}, "PBEsol against r²SCAN": {"on_each_member's_sign": {"agree": 2, "disagree": 0}, "on_each_pair's_order": {"agree": 1, "disagree": 0}, "mean_difference": 0.085, "mean_absolute_difference_as_percent_of_the_mean_size": 27.4, "mean_absolute_difference_in_changes_between_members_as_percent_of_their_mean_size": 4.8}}}, {"quantity": "shift from the substrate's own line, of a surface atom that the species has changed, in eV", "methods_and_checks": ["Plane-wave PAW DFT in VASP 6.6.1, as the difference of total energies with and without a core hole, corrected on a surface for the hole's periodic images. Each functional takes the same structure, which r²SCAN+rVV10 in our DFT code relaxed, mostly from a learned potential's proposal. Each element's binding energies are tied to one measured line, so the functionals' agreement on their size shows little, and it's their changes between members that test them. The runs have a frozen core, and on our test molecules r²SCAN's 2p shifts of Al, Si, P and S were on average 6 to 7% larger than all-electron PySCF's, by up to 0.6 eV, and some metals' were off by as large a share or more. A small shift whose initial- and final-state parts nearly cancel can be off by a larger one. A member with unlike atoms of an element gives the sort that its note names. Unless the quantity names an element, that atom can be of another element from one member to the next, as the one that binds comes first. Outside metals each face has its own zero, its vacuum level, so a change of binding energy between faces includes that of their potentials, and spectra wouldn't show it as it stands. Members can differ in their site and coverage, and their own records have the known errors."], "members": [{"member": "bare Ru(0001)", "note": "3d5/2 of surface Ru bonded to 9 Ru, and to N and Ta of the species; its sort is unchecked against measurements", "r²SCAN": -0.22, "RPBE": -0.21, "PBEsol": -0.19}, {"member": "Ru(0001), with a quarter layer of O in hcp hollows (2×2)", "note": "3d5/2 of surface Ru bonded to H and 9 Ru; its sort is unchecked against measurements", "r²SCAN": -0.44, "RPBE": -0.42, "PBEsol": -0.39}], "agreement": {"margin": 0.1, "all methods": {"on_each_member's_sign": {"agree": 2, "disagree": 0}, "on_each_pair's_order": {"agree": 1, "disagree": 0}}, "RPBE against r²SCAN": {"on_each_member's_sign": {"agree": 2, "disagree": 0}, "on_each_pair's_order": {"agree": 1, "disagree": 0}, "mean_difference": 0.015, "mean_absolute_difference_as_percent_of_the_mean_size": 4.5, "mean_absolute_difference_in_changes_between_members_as_percent_of_their_mean_size": 4.5}, "PBEsol against r²SCAN": {"on_each_member's_sign": {"agree": 2, "disagree": 0}, "on_each_pair's_order": {"agree": 1, "disagree": 0}, "mean_difference": 0.04, "mean_absolute_difference_as_percent_of_the_mean_size": 12.1, "mean_absolute_difference_in_changes_between_members_as_percent_of_their_mean_size": 9.1}}}]}